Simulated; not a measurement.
{"formula": "Ni3Pt", "space_group": "I4/mmm", "property": "electric field gradients and quadrupole couplings", "method": {"name": "r²SCAN", "program": "dft", "known_error": "In our tests on 74 crystals, none a known magnet or with a U, 83 quadrupole couplings lay typically 10% from the measured ones, but small ones can be far off, and in four salts with nearly degenerate d orbitals Fe's Mössbauer splittings were mostly 1.6 to 3 times too large."}, "notes": ["Spin–orbit coupling is left out, which can move the gradients at and beside Pt. In our tests it moved some heavy elements' by next to nothing, and Bi's in Bi₂Se₃ by over half.", "The gradients are those of the magnetic state, whose order, uneven filling of the orbitals or slight distortion can give a site a gradient or an asymmetry that the structure's symmetry forbids.", "The remaining notes are on the crystal's structure and ground state.", "r²SCAN can give a metal moments that are too large, or that the real one lacks, and can choose the wrong order."], "caution": "Some of these results are doubtful; see the notes after them.", "structure": {"cell": {"a": 3.627, "c": 14.441}, "sites": [["Ni", "4c", 0, 0.5, 0], ["Ni", "4d", 0, 0.5, 0.25], ["Ni", "4e", 0, 0, 0.1249], ["Pt", "4e", 0, 0, 0.3748]], "relaxed_in": "r²SCAN", "starting_structure": "a calculated one from the Alexandria database"}, "values": {"sites": null}, "ground_state": {"method": "r²SCAN", "program": "dft", "energy_above_hull_meV_per_atom": 0, "magnetic_order": "ferromagnetic"}, "notes_on_the_results": {"notes": ["The gradients are for atoms at rest. Vzz is the tensor's principal value of largest size, in 10²¹ V/m², and η its asymmetry. A site's number counts its element's sites in the structure's order. None is given as a value, since a gradient at Pt didn't settle.", "The gradient at Pt didn't settle, since its Vzz of about +0.06 changes by 0.07 on a coarser mesh of k-points.", "Vzz at other sites: Ni1 −0.72, Ni2 +0.26, Ni3 +0.44.", "At another element's site that isn't called unsure, a coarser mesh of k-points may change the gradient by up to a quarter, or by 0.04 × 10²¹ V/m² where it is small."]}, "run_times": {"this_property": ["r²SCAN single point with electric field gradients, 2 runs (8 atoms, spin-polarised, 800 eV cutoff): 58 s (1,944 k-points) and 1.8 min (4,096 k-points) on 16 vCPUs (AMD EPYC)."]}}